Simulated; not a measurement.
{"formula": "Pd3Cu2Ga4", "space_group": "C2/m", "property": "Bader charges", "method": {"name": "r²SCAN, with Bader's analysis of the density", "program": "our DFT code", "known_error": "In our tests on over 100 crystals, our DFT code's and VASP's mean charges of an element differed by 0.01 e in the median, and by about 0.3 e at most, in perchlorates, where our DFT code's match a calculation with all the electrons."}, "notes": ["A Bader charge is not an oxidation state: in a salt it's usually smaller, and in an alloy it also counts how the atoms share the space.", "Our own script averages the atoms' charges, and gives any maximum of the density on a bond between two like atoms of a non-metal or metalloid to those atoms.", "Electrons between the atoms, as in an electride, count as an atom's unless the density has a maximum there."], "values": {"mean_charges_e": {"Pd": -0.59, "Cu": 0.06, "Ga": 0.41}, "mean_basin_volumes_Å3": {"Pd": 17.1, "Cu": 12.1, "Ga": 13.0}}, "structure": {"cell": {"a": 12.963, "b": 3.092, "c": 8.465, "beta": 131.3}, "sites": [["Pd", "2a", 0, 0, 0], ["Pd", "4i", 0.3528, 0, 0.3188], ["Cu", "4i", 0.3094, 0, 0.6534], ["Ga", "4i", 0.0359, 0, 0.3519], ["Ga", "4i", 0.3361, 0, 0.9898]], "relaxed_in": "r²SCAN", "starting_structure": "a calculated one from the Alexandria database"}, "ground_state": {"method": "r²SCAN", "program": "our DFT code", "energy_above_hull_meV_per_atom": 93, "magnetic_order": "none"}, "run_times": {"this_property": ["Our DFT code, r²SCAN single point with Bader charges (9 atoms, 768 k-points): 34 s on 16 vCPUs (Intel Xeon)."]}}